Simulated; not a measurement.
{"formula": "Ag4Au4In", "space_group": "I4/mmm", "property": "optical response and colour of a metal", "method": {"name": "r²SCAN", "program": "dft", "known_error": "In our tests on 21 metals, its reflectance near 633 nm missed the measured one by 4 percentage points in the median, but by 19 to 28 in copper, TiN and AuAl₂, and in an earlier test by 38 in VN."}, "notes": ["The spectrum is that of independent particles, without local fields or spin–orbit coupling. The free electrons' damping isn't calculated, but taken as 0.1 eV. The transitions between bands are smeared by 0.1 eV, and their lifetimes, which would smooth peaks and dips, are left out.", "A reflectance is a flat surface's at normal incidence, and the colour is that of its mirror reflection in daylight. They and ε are means over polarisations. The film is free-standing and has that mean ε, and the sunlight is AM1.5G. The sphere is far smaller than the wavelength, and a value for a range is a mean over photon energy.", "r²SCAN puts the filled d bands of Ag and Au too high, so any transitions from them begin too low, in a true metal by some tenths of an eV.", "The lowest plasmon is taken as the first energy at which ε₁ rises through zero with an ε₂ under 2, or under 5 if that zero is sharp."], "values": {"unscreened_plasma_energy_of_free_electrons_eV": 7.53, "least_unscreened_plasma_energy_over_polarisations_eV": 7.44, "polarisation_of_plasmon_and_onset": "none, as they are those of the mean ε", "lowest_plasmon_eV": null, "interband_onset_eV": null, "reflectance_percent": {"450 nm": 58, "550 nm": 76, "633 nm": 87, "650 nm": 88}, "permittivity_at_633_nm": {"ε1": -16, "ε2": 5.0}, "interband_ε2": {"0.5 eV": 103, "0.75 eV": 54, "1 eV": 26, "1.25 eV": 13, "1.5 eV": 7.4, "2 eV": 4.2, "3 eV": 5.7, "5 eV": 3.8}, "plasmonic_quality_−ε1/ε2_at_633_nm": 3.2, "colour_CIELAB": {"L*": 90, "a*": 1, "b*": 16, "C*": 16}, "sunlight_absorbed_by_an_opaque_piece_percent": 18, "daylight_through_a_10_nm_film_percent": 46, "width_of_hyperbolic_range_eV": 0.0, "absorption_of_a_small_sphere_in_water_um2_per_um3": {"400 to 700 nm": 30, "700 to 1350 nm": 1.2}, "mean_interband_ε2_from_800_to_2500_nm": 35}, "structure": {"cell": {"a": 8.701, "c": 4.233}, "sites": [["Ag", "8h", 0.3323, 0.3323, 0], ["Au", "8i", 0.3321, 0, 0], ["In", "2a", 0, 0, 0]], "relaxed_in": "r²SCAN", "starting_structure": "a calculated one from the Alexandria database"}, "ground_state": {"method": "r²SCAN", "program": "dft", "energy_above_hull_meV_per_atom": 28, "magnetic_order": "none"}, "notes_on_the_results": {"notes": ["The free electrons' plasma energy is 7.53 eV (7.4 across c and 7.7 along c). The mean ε₁ first rises through zero at 5.97 eV, but with an ε₂ of 3.6 that is too damped to count as a plasmon. With such a loss a zero counts only if its width is under a fifth of its energy, and this one's width is more than that energy. The mean ε has no plasmon up to 23 eV.", "Up to 8 eV, the mean ε₂ of the transitions between bands has a local peak of 6.3 at 3.5 eV. It is already over 1 at 0.3 eV, the lowest energy that is looked at, so no onset is given.", "At 633 nm, depending on the polarisation, it reflects 86% across c and 89% along c, a contrast of 3 points.", "The absorption of a small sphere of it in water has no strong, clear peak between 0.5 and 5 eV, but rises to 92 μm² per μm³ by 5 eV. The sphere's plasmon needs ε₁ near −3.5 and a small ε₂.", "From 6.32 eV to 6.68 eV, ε₁ is negative for one polarisation and positive for another, and that is the widest of several such stretches. But to count as hyperbolic it has to be larger in size than ε₂ in both, and no such range is 0.05 eV wide. Within that stretch it comes nearest at 6.48 eV, where ε is 0.16 + 3.4i across c and −0.14 + 3.6i along c.", "The remaining notes are on the crystal's structure and ground state.", "Another structure of this formula, one from Alexandria in space group I4/mmm too but with its atoms arranged differently, lies 7 meV per atom below the crystal."]}, "run_times": {"this_property": ["r²SCAN single point with independent-particle optics (9 atoms, 360 k-points, 133 bands, k·p interpolation between the k-points): 85 s on 4 vCPUs (AMD EPYC)."]}}